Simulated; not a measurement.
{"property": "core-level binding energies and their shifts (XPS)", "surface": "bare Ru(0001)", "species": "Hhfac (hexafluoroacetylacetone (enol)), adsorbed whole. 3 of its C are each bonded to 1 Ru of the surface; 2 of its O are each bonded to 1 Ru of the surface.", "structure_from": "r²SCAN+rVV10 in our DFT code relaxed it, after a search with a learned potential. It's the lowest structure found in which the adsorbate stays whole, and its reactions, which may lead lower, weren't searched for. In that functional it lies at -2.81 eV from the clean slab and the free adsorbate.", "series": ["Core levels after adsorption of the β-diketones on bare Ru(0001), changing the end groups", "Core levels after adsorption of Hhfac on the close-packed faces of bare metals, changing the metal", "Core levels after adsorption of Hhfac on the metals, nitrides and oxides that meet in selective deposition, changing the surface", "Core levels after adsorption of Hhfac on Ru(0001), changing how the surface is ended"], "slab": "The slab was cut from the bulk crystal, with 4 atomic layers. The lowest 2 are held at the bulk's places. Here its cell has 64 Ru, 2 O, 5 C, 6 F and 2 H in all, on 1.01 nm², which makes 0.99 of the added species per nm².", "definition": "A binding energy is the energy that takes one electron out of that atom's core shell, with the other electrons relaxed and the nuclei held, as in the main line of an X-ray photoelectron spectrum (XPS). It counts from the Fermi level. For a shift from a gas, the clean face's work function is added. A shift is this line less the other, so that a positive one is a higher binding energy. Its initial-state part is the change in the depth of the shell's Kohn–Sham level without a hole, and its final-state part is the rest, which is negative where the hole is better screened. Satellites, multiplets and vibrations are left out.", "method": "Plane-wave PAW DFT in VASP 6.6.1, in r²SCAN, RPBE and PBEsol, all on that one structure, with a cutoff of 450 eV, real-space projectors, Gaussian smearing of 0.15 eV, a shifted 3×3 mesh, and the Coulomb kernel cut off across the vacuum. The PAW files are Ru, O, C, F and H. Each energy is the difference of two self-consistent total energies, with and without the hole (ΔSCF). The hole is spherical and has no spin, and the rest of the core is frozen. The runs have no spin. The electron goes to the Fermi level. Our own classical correction, for a charge and its mirror image with the calculated dipole, takes out the repulsion of the hole's periodic images. Charges are Bader's, from critic2, and count the hole's own. They're only a rough guide to a shift, since a hole makes its atom's basin swell, and the border between two atoms of one element moves easily. So a species' gain of Bader electrons overstates what the hole draws from the slab, most of all where its atom is bonded to the surface. A bond here is a distance within about 0.4 Å of the sum of two covalent radii.", "scale": "The calculation gives only differences, so each functional is made to match one measured line of each element, which no shift depends on: O 1s at 539.9 eV in H2O gas (as given by Ozaki et al., 2016); C 1s at 290.84 eV in CH4 gas (as given by Wang and Chong, 2025); F 1s at 694.31 eV in HF gas (as given by Beach, 1985); Ru 3d5/2 at 280 eV from the Fermi level in ruthenium (as given by the X-Ray Data Booklet).", "known_errors": "Our lab check was on faces of metals, clean and with atoms or small molecules. r²SCAN missed 19 measured shifts of the substrate's own top atoms by 0.07 eV on average, or 20% of their mean size (RPBE by 0.06 eV and PBEsol by 0.06 eV), and by 0.1 at most, and had the right sign in 15 of the 15 of 0.2 eV or more. It missed 34 binding energies by 0.20 eV on average, or 0.05% (RPBE by 0.26 eV and PBEsol by 0.27 eV), and by 0.7 at most. In a change of those from one species or surface to another it missed by 0.29 eV, or 23% of the changes' mean size. That met our own marks. It had no case like this one, with such a species on this sort of substrate, so these values' errors may be larger. On the molecules by which we chose the PAW files, r²SCAN's shifts differed on average from those of all-electron PySCF, whose whole core relaxes, by 0.03 eV for O (2%; 8 molecules; 0.05 eV in the final-state part alone), 0.05 eV for C (1%; 10 molecules; 0.03 eV in the final-state part alone), 0.03 eV for F (3%; 8 molecules; 0.01 eV in the final-state part alone) and 0.34 eV for Ru (5%; 3 molecules; 0.07 eV in the final-state part alone). In tests on Al, Cu or Ru, a line moved by 0.02 eV on average and 0.07 at most with the holes twice as far apart, at the same coverage (6 holes, in PBEsol); by 0.01 eV on average and 0.02 at most with a finer k-mesh (6 holes, in PBEsol); by 0.04 eV on average and 0.14 at most with a cutoff of 600 eV and exact projectors (6 holes, in r²SCAN). At the top of a tall species the holes' distance moved one by 0.11 eV. No thicker slab of a metal was tested. No shift of a surface species from a free molecule was checked against measurements, and such a one also has the error of the face's vacuum level. The lines are for this coverage, and include the field of the species in the other cells. In three PBEsol tests outside metals, a quarter of the coverage moved a line by 0.14 to 0.37 eV, or 14 to 27% of the species' change to the vacuum level. A line also depends on its structure: bonds 0.02 Å shorter moved one molecule's Hf 4f by 0.22 eV.", "substrate": {"about": "Its own lines are of a hole in a supercell of 96 atoms of the bulk crystal, at the slab's calculated lattice. The scales' crystals have lattices of their own, so even a pure metal's line can differ a little from the one that sets its scale.", "binding_energy_eV": {"Ru 3d5/2": {"r²SCAN": 279.99, "RPBE": 280.0, "PBEsol": 279.99}}, "clean_face's_work_function_eV": {"r²SCAN": 5.05, "RPBE": 4.87, "PBEsol": 5.17}, "work_function_with_the_species_in_r²SCAN_eV": 5.21}, "lines": [{"line": "O 1s", "atom": "O1", "which_is": "O in Hhfac, bonded to C, and to Ru of the surface", "atoms_like_it_with_itself": 1, "bond_lengths_ang": {"C": [1.39], "surface Ru": [2.05]}, "hydrogen_bonds": ["accepted from O, 1.60 Å from the H"], "height_over_the_clean_face's_outermost_heavy_atom_ang": 2.0, "binding_energy_eV": {"r²SCAN": 530.46, "RPBE": 530.51, "PBEsol": 530.68}, "shifts": [{"from": "free Hhfac's O bonded to C", "eV": {"RPBE": -3.32, "PBEsol": -3.09}, "initial-state_part_in_r²SCAN_eV": -0.35, "final-state_part_in_r²SCAN_eV": -3.04}], "in_r²SCAN": {"bader_charge_without_and_with_the_hole_e": [-1.08, -0.71], "species'_gain_of_bader_electrons_with_the_hole": 0.71, "correction_for_the_hole's_images_already_included_eV": -0.01}}, {"line": "C 1s", "atom": "C2", "which_is": "C in Hhfac, bonded to O and 2 C, and to Ru of the surface", "atoms_like_it_with_itself": 1, "bond_lengths_ang": {"O": [1.39], "C": [1.47, 1.52], "surface Ru": [2.19]}, "height_over_the_clean_face's_outermost_heavy_atom_ang": 2.0, "binding_energy_eV": {"r²SCAN": 285.23, "RPBE": 285.25, "PBEsol": 285.38}, "shifts": [{"from": "free Hhfac's C bonded to O and 2 C (the one at 294.47 eV in r²SCAN, 1.23, 1.43 and 1.54 Å from its heavy neighbours)", "eV": {"r²SCAN": -4.19, "RPBE": -3.99, "PBEsol": -3.8}, "initial-state_part_in_r²SCAN_eV": -0.97, "final-state_part_in_r²SCAN_eV": -3.22}], "in_r²SCAN": {"bader_charge_without_and_with_the_hole_e": [0.52, -0.49], "species'_gain_of_bader_electrons_with_the_hole": 0.84, "correction_for_the_hole's_images_already_included_eV": -0.01}}, {"line": "C 1s", "atom": "C3", "which_is": "C in Hhfac, bonded to O and 2 C, and to Ru of the surface", "atoms_like_it_with_itself": 1, "bond_lengths_ang": {"O": [1.42], "C": [1.44, 1.5], "surface Ru": [2.11]}, "height_over_the_clean_face's_outermost_heavy_atom_ang": 2.1, "binding_energy_eV": {"r²SCAN": 285.85, "RPBE": 285.83, "PBEsol": 285.96}, "shifts": [{"from": "free Hhfac's C bonded to O and 2 C (the one at 294.33 eV in r²SCAN, 1.31, 1.36 and 1.52 Å from its heavy neighbours)", "eV": {"r²SCAN": -3.43, "RPBE": -3.3, "PBEsol": -3.13}, "initial-state_part_in_r²SCAN_eV": -0.5, "final-state_part_in_r²SCAN_eV": -2.93}], "in_r²SCAN": {"bader_charge_without_and_with_the_hole_e": [0.41, -0.55], "species'_gain_of_bader_electrons_with_the_hole": 0.82, "correction_for_the_hole's_images_already_included_eV": -0.01}}, {"line": "F 1s", "atom": "F4", "which_is": "F in Hhfac, bonded to C", "atoms_like_it_with_itself": 3, "bond_lengths_ang": {"C": [1.35]}, "height_over_the_clean_face's_outermost_heavy_atom_ang": 3.2, "binding_energy_eV": {"r²SCAN": 687.16, "RPBE": 687.09, "PBEsol": 687.07}, "shifts": [{"from": "free Hhfac's F bonded to C (the mean of 3 such atoms, at 694.42 eV in r²SCAN)", "eV": {"r²SCAN": -2.21, "RPBE": -2.22, "PBEsol": -2.13}, "initial-state_part_in_r²SCAN_eV": -0.25, "final-state_part_in_r²SCAN_eV": -1.96}], "in_r²SCAN": {"bader_charge_without_and_with_the_hole_e": [-0.68, 0.04], "species'_gain_of_bader_electrons_with_the_hole": 0.5, "range_of_the_like_atoms'_initial-state_shifts_from_this_one_eV": [-0.21, 0.0], "correction_for_the_hole's_images_already_included_eV": -0.1}}, {"line": "F 1s", "atom": "F5", "which_is": "F in Hhfac, bonded to C", "atoms_like_it_with_itself": 3, "bond_lengths_ang": {"C": [1.34]}, "height_over_the_clean_face's_outermost_heavy_atom_ang": 2.8, "binding_energy_eV": {"r²SCAN": 687.63, "RPBE": 687.52, "PBEsol": 687.5}, "shifts": [{"from": "free Hhfac's F bonded to C (the mean of 3 such atoms, at 694.56 eV in r²SCAN, which lie from 694.52 to 694.63)", "eV": {"r²SCAN": -1.88, "RPBE": -1.95, "PBEsol": -1.84}, "initial-state_part_in_r²SCAN_eV": 0.35, "final-state_part_in_r²SCAN_eV": -2.23}], "in_r²SCAN": {"bader_charge_without_and_with_the_hole_e": [-0.68, 0.03], "species'_gain_of_bader_electrons_with_the_hole": 0.47, "range_of_the_like_atoms'_initial-state_shifts_from_this_one_eV": [-0.32, 0.0], "correction_for_the_hole's_images_already_included_eV": -0.06}}, {"line": "O 1s", "atom": "O6", "which_is": "O in Hhfac, bonded to H and C, and to Ru of the surface", "atoms_like_it_with_itself": 1, "bond_lengths_ang": {"H": [1.01], "C": [1.42], "surface Ru": [2.32]}, "hydrogen_bonds": ["donated to O, 1.60 Å from the H"], "height_over_the_clean_face's_outermost_heavy_atom_ang": 2.2, "binding_energy_eV": {"r²SCAN": 532.35, "RPBE": 532.33, "PBEsol": 532.4}, "shifts": [{"from": "free Hhfac's O bonded to H and C", "eV": {"r²SCAN": -3.04, "RPBE": -3.02, "PBEsol": -2.83}, "initial-state_part_in_r²SCAN_eV": -0.14, "final-state_part_in_r²SCAN_eV": -2.9}], "in_r²SCAN": {"bader_charge_without_and_with_the_hole_e": [-1.16, -0.77], "species'_gain_of_bader_electrons_with_the_hole": 0.66, "correction_for_the_hole's_images_already_included_eV": -0.01}}, {"line": "C 1s", "atom": "C7", "which_is": "C in Hhfac, bonded to H and 2 C, and to Ru of the surface", "atoms_like_it_with_itself": 1, "bond_lengths_ang": {"H": [1.09], "C": [1.44, 1.47], "surface Ru": [2.25]}, "height_over_the_clean_face's_outermost_heavy_atom_ang": 2.1, "binding_energy_eV": {"r²SCAN": 284.34, "RPBE": 284.36, "PBEsol": 284.47}, "shifts": [{"from": "free Hhfac's C bonded to H and 2 C", "eV": {"r²SCAN": -2.4, "RPBE": -2.35, "PBEsol": -2.17}, "initial-state_part_in_r²SCAN_eV": 0.69, "final-state_part_in_r²SCAN_eV": -3.09}], "in_r²SCAN": {"bader_charge_without_and_with_the_hole_e": [-0.15, -1.16], "species'_gain_of_bader_electrons_with_the_hole": 0.85, "correction_for_the_hole's_images_already_included_eV": -0.01}}, {"line": "C 1s", "atom": "C8", "which_is": "C in Hhfac, bonded to 3 F and C", "atoms_like_it_with_itself": 1, "bond_lengths_ang": {"F": [1.35, 1.35, 1.35], "C": [1.52]}, "height_over_the_clean_face's_outermost_heavy_atom_ang": 3.1, "binding_energy_eV": {"r²SCAN": 291.1, "RPBE": 290.87, "PBEsol": 290.89}, "shifts": [{"from": "free Hhfac's C bonded to 3 F and C (the one at 298.76 eV in r²SCAN, 1.32, 1.34, 1.35 and 1.54 Å from its heavy neighbours)", "eV": {"r²SCAN": -2.6, "RPBE": -2.59, "PBEsol": -2.48}, "initial-state_part_in_r²SCAN_eV": -0.33, "final-state_part_in_r²SCAN_eV": -2.27}], "in_r²SCAN": {"bader_charge_without_and_with_the_hole_e": [1.8, 0.82], "species'_gain_of_bader_electrons_with_the_hole": 0.66, "correction_for_the_hole's_images_already_included_eV": -0.06}}, {"line": "C 1s", "atom": "C9", "which_is": "C in Hhfac, bonded to 3 F and C", "atoms_like_it_with_itself": 1, "bond_lengths_ang": {"F": [1.33, 1.34, 1.37], "C": [1.5]}, "height_over_the_clean_face's_outermost_heavy_atom_ang": 2.9, "binding_energy_eV": {"r²SCAN": 291.65, "RPBE": 291.36, "PBEsol": 291.38}, "shifts": [{"from": "free Hhfac's C bonded to 3 F and C (the one at 299.11 eV in r²SCAN, 1.34, 1.34, 1.34 and 1.52 Å from its heavy neighbours)", "eV": {"r²SCAN": -2.41, "RPBE": -2.46, "PBEsol": -2.34}, "initial-state_part_in_r²SCAN_eV": 0.03, "final-state_part_in_r²SCAN_eV": -2.44}], "in_r²SCAN": {"bader_charge_without_and_with_the_hole_e": [1.81, 0.78], "species'_gain_of_bader_electrons_with_the_hole": 0.66, "correction_for_the_hole's_images_already_included_eV": -0.04}}, {"line": "Ru 3d5/2", "atom": "Ru10", "which_is": "surface Ru bonded to 9 Ru, and to 2 C of the species", "atoms_like_it_with_itself": 1, "bond_lengths_ang": {"Ru": "2.62 to 2.84", "species C": [2.11, 2.25]}, "height_over_the_clean_face's_outermost_heavy_atom_ang": 0.1, "binding_energy_eV": {"r²SCAN": 279.7, "RPBE": 279.72, "PBEsol": 279.72}, "shifts": [{"from": "the substrate's own line", "eV": {"r²SCAN": -0.3, "RPBE": -0.28, "PBEsol": -0.28}, "initial-state_part_in_r²SCAN_eV": -0.37, "final-state_part_in_r²SCAN_eV": 0.07}], "in_r²SCAN": {"bader_charge_without_and_with_the_hole_e": [0.07, -0.23], "correction_for_the_hole's_images_already_included_eV": 0.0}}, {"line": "Ru 3d5/2", "atom": "Ru11", "which_is": "surface Ru bonded to 9 Ru, and to O of the species", "atoms_like_it_with_itself": 2, "bond_lengths_ang": {"Ru": "2.60 to 2.75", "species O": [2.32]}, "height_over_the_clean_face's_outermost_heavy_atom_ang": 0.0, "binding_energy_eV": {"r²SCAN": 279.73, "RPBE": 279.73, "PBEsol": 279.76}, "shifts": [{"from": "the substrate's own line", "eV": {"r²SCAN": -0.27, "RPBE": -0.27, "PBEsol": -0.23}, "initial-state_part_in_r²SCAN_eV": -0.19, "final-state_part_in_r²SCAN_eV": -0.08}], "in_r²SCAN": {"bader_charge_without_and_with_the_hole_e": [0.12, -0.16], "range_of_the_like_atoms'_initial-state_shifts_from_this_one_eV": [0.0, 0.15], "correction_for_the_hole's_images_already_included_eV": 0.0}}, {"line": "Ru 3d5/2", "atom": "Ru12", "which_is": "surface Ru bonded to 9 Ru, and to C of the species", "atoms_like_it_with_itself": 1, "bond_lengths_ang": {"Ru": "2.61 to 2.77", "species C": [2.19]}, "height_over_the_clean_face's_outermost_heavy_atom_ang": 0.1, "binding_energy_eV": {"r²SCAN": 279.61, "RPBE": 279.63, "PBEsol": 279.65}, "shifts": [{"from": "the substrate's own line", "eV": {"r²SCAN": -0.38, "RPBE": -0.36, "PBEsol": -0.35}, "initial-state_part_in_r²SCAN_eV": -0.35, "final-state_part_in_r²SCAN_eV": -0.03}], "in_r²SCAN": {"bader_charge_without_and_with_the_hole_e": [0.07, -0.23], "correction_for_the_hole's_images_already_included_eV": 0.0}}], "agreement_of_the_functionals": {"shifts_whose_sign_they_agree_on": 12, "shifts_whose_sign_they_disagree_on": 0, "their_mean_span": "0.16 eV, or 7% of the shifts' mean size"}, "clean_face's_top_atoms'_binding_energies_in_r²SCAN_eV": ["Ru bonded to 9 Ru, 0.0 Å deep: 279.65", "Ru bonded to 12 Ru, 2.0 Å deep: 280.16"], "structure": {"about": "In Å, with z along the outward normal. The atoms with lines are numbered, and the rest of the species and the slab's nearest atoms follow.", "cell_ang": [[10.788, 0.0, 0.0], [-5.394, 9.343, 0.0], [0.0, 0.0, 21.0]], "atoms": ["O1 0.00 0.00 0.00", "C2 -0.98 0.98 0.07", "C3 -2.61 -1.00 0.14", "F4 -1.55 2.96 1.25", "F5 -4.85 -0.69 0.84", "O6 -1.57 -1.96 0.26", "C7 -2.34 0.42 0.15", "C8 -0.64 1.98 1.15", "C9 -3.78 -1.49 0.95", "Ru10 -2.80 -0.43 -1.88", "Ru11 -1.38 -2.74 -1.92", "Ru12 -1.33 1.88 -1.90", "F -3.49 -1.61 2.24", "F -4.16 -2.74 0.53", "F -0.56 1.39 2.36", "F 0.56 2.56 0.93", "H -3.11 1.05 0.58", "H -0.74 -1.38 0.34", "Ru 0.04 -0.38 -2.01", "Ru -4.11 -2.80 -1.97", "Ru -0.03 -1.99 -4.01", "Ru -1.38 -4.31 -4.00", "Ru -2.73 -1.98 -4.03", "Ru -0.05 2.69 -4.01", "Ru -4.08 0.36 -4.04", "Ru -1.39 0.36 -4.04", "Ru -5.46 -0.41 -1.98", "Ru -2.72 2.69 -4.05", "Ru 1.35 1.94 -1.98", "Ru -4.11 1.94 -1.99", "Ru -0.05 4.25 -1.98", "Ru -2.72 -5.09 -1.97", "Ru -0.03 -5.09 -1.97", "Ru 1.35 -2.79 -1.98", "Ru -2.73 4.25 -1.97", "Ru -8.10 -0.43 -1.99"]}, "run_times": ["the ground state of a slab in VASP, in PBEsol and then RPBE and then r²SCAN (79 atoms): 1,337 s on 16 vCPUs (Intel Xeon).", "a core hole of a slab in VASP, in PBEsol and then RPBE and then r²SCAN, 12 runs (79 atoms): 1,143 to 2,793 s each on 16 vCPUs (AMD EPYC, Intel Xeon)."]}